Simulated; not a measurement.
{"formula": "RhTi3Te6", "space_group": "R-3", "property": "relaxed structure and formation energy", "method": {"name": "r²SCAN", "program": "dft", "known_error": "On compounds other than oxides and halides in our tests, it missed measured formation enthalpies by 0.06 eV per atom and volumes by 1.6% on average. Its competing phases and elements may have used any of our builds. Put on one zero, their energies agreed within 0.13 meV per atom in nine of ten, but about one magnetic run in fifty ended in another state."}, "notes": ["A learned potential took the relaxation's first steps, and DFT finished it. No distortion of lower symmetry was looked for, except any that an order of spins or orbitals brings, so the crystal may be unstable against one.", "The values with spin–orbit coupling rest on a further run, with no atom moved. All the others leave it out.", "The hull is built from a list of measured and predicted phases of these elements, in the same method. Most of those were relaxed by a learned potential and then loosely by DFT, which in a few left the potential's cell as it was.", "In our tests the cohesive energies of 22 transition metals missed by 0.4 eV per atom on average, and a compound carries its elements' errors in proportion.", "The states at the Fermi level are averaged over about 0.1 eV.", "A label such as Ti1 counts that element's sites, in the structure's order.", "The formation energy is relative to fcc Rh, ω-Ti (lower in r²SCAN than its usual form) and trigonal Te.", "Our list of phases has no other structure of this formula, so none was compared."], "structure": {"cell": {"a": 6.648, "c": 19.169}, "sites": [["Rh", "3a", 0, 0, 0], ["Ti", "3b", 0, 0, 0.5], ["Ti", "6c", 0, 0, 0.1654], ["Te", "18f", 0.0002, 0.3387, 0.9206]], "relaxed_in": "r²SCAN", "before_relaxation": {"source": "a calculated one from the Open Quantum Materials Database", "space_group": "R-3", "cell": {"a": 6.597, "c": 19.204}, "sites": [["Rh", "3a", 0, 0, 0], ["Ti", "3b", 0, 0, 0.5], ["Ti", "6c", 0, 0, 0.1642], ["Te", "18f", 0.0015, 0.3437, 0.9216]]}}, "values": {"formation_energy_eV_per_atom": -0.75, "energy_above_hull_meV_per_atom": 37, "cohesive_energy_eV_per_atom": 4.06, "band_gap_eV": 0.0, "states_at_fermi_level_per_eV_per_atom": 0.55, "unenhanced_sommerfeld_coefficient_mJ_per_K2_per_mol_of_atoms": 1.29, "density_g_per_cm3": 6.87, "volume_Å3_per_atom": 24.46, "magnetic_order": "none", "formation_energy_with_spin_orbit_eV_per_atom": -0.744, "band_gap_with_spin_orbit_eV": 0.0, "states_at_fermi_level_with_spin_orbit_per_eV_per_atom": 0.55, "dimensions_of_bonding": 3, "is_polar": false, "nearest_neighbours_Å": {"Rh–Te": 2.72, "Ti–Te": 2.76}, "neighbours": {"Rh": "6 Te at 2.72 Å and 2 Ti at 3.17 Å [RhTe₆ octahedron]", "Ti1": "6 Te at 2.76 Å [TiTe₆ octahedron]", "Ti2": "6 Te (3 at 2.78 and 3 at 2.79 Å) and 1 Rh at 3.17 Å [TiTe₆ octahedron, angles 87 to 93°]", "Te": "1 Rh at 2.72 Å and 3 Ti (1 at 2.76, 1 at 2.78 and 1 at 2.79 Å)"}, "shortest_distances_of_other_pairs_Å": {"Ti–Ti": 3.84}, "lowest_mixture_of_other_formulas": [{"formula": "TiTe2", "space_group": "P-3m1", "share_of_atoms": 0.787, "formation_energy_eV_per_atom": -0.826, "structure_is_from": "the Materials Project"}, {"formula": "RhTe2", "space_group": "C2/m", "share_of_atoms": 0.113, "formation_energy_eV_per_atom": -0.469, "structure_is_by_analogy": true}, {"formula": "Ti3Rh5", "space_group": "Pbam", "share_of_atoms": 0.1, "formation_energy_eV_per_atom": -0.838, "structure_is_from": "the Materials Project"}], "energy_above_that_mixture_meV_per_atom": 37}, "notes_on_the_results": {"notes": ["Through its 6 Te, Rh shares faces with 2 Ti, and corners with 12 Ti. Through its 6 Te, Ti1 shares edges with 6 Ti, and corners with 6 Rh. Through its 6 Te, Ti2 shares a face with 1 Rh, edges with 6 Ti, and corners with 3 Rh.", "The RhTe₂ in the mixture lies 37 meV per atom below a measured form, which is in space group Pa-3 (COD 4124648).", "No lower state came from starting with parallel or opposed spins."]}, "run_times": {"relaxation_and_ground_state": ["The learned potential PET-MAD, first guess at the structure, which DFT may not use (10 atoms): 9 s on 4 vCPUs (AMD EPYC).", "r²SCAN single point, 2 runs (10 atoms): 7 s (200 k-points, light settings) and 12 s (50 k-points, spin-polarised) on 4 vCPUs (AMD EPYC).", "r²SCAN single point, 9 runs: from 9 s (10 atoms, 200 k-points, spin-polarised, light settings) to 30 s (20 atoms, 100 k-points, spin-polarised, light settings) on 16 vCPUs (AMD EPYC), summing to 2.4 min.", "r²SCAN relaxation (10 atoms, 196 k-points, 5 steps): 13 s on 16 vCPUs (AMD EPYC).", "r²SCAN single point with band energies (10 atoms, 200 k-points, bands at 172 k-points): 13 s on 16 vCPUs (AMD EPYC).", "r²SCAN single point with density of states (10 atoms, 98 k-points, 784-point k-mesh for the density of states): 11 s on 16 vCPUs (AMD EPYC).", "r²SCAN+SOC single point with density of states (10 atoms, 98 k-points, 784-point k-mesh for the density of states): 34 s on 16 vCPUs (AMD EPYC).", "Together these used 58 vCPU-minutes."]}}